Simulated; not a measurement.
{"formula": "Cd3CoCl8", "space_group": "R-3m", "property": "effective masses", "method": {"name": "r²SCAN+U+rVV10 without spin–orbit coupling or phonons, as the bare bands' conductivity masses, averaged over each edge's carriers at 300 K", "program": "The DFT code and BoltzTraP2 26.3.1"}, "notes": ["A carrier's mass is the harmonic mean over directions.", "The distance to the next band is the least at one k-point, among the states within 0.1 eV of the edge.", "The masses are averaged over magnetic domains.", "The moments are held in their order, which a real crystal may have lost at 300 K. Another order, even of nearly the same energy, can halve or double a heavy mass.", "Values are capped at 50 mₑ. A heavier mass is only rough, and the interpolation's noise can make it far too light.", "These masses can depend strongly on the U, and with the same U two codes differed by a quarter in one of our tests. Real carriers in such a crystal may hop as small polarons, which are left out.", "The remaining notes are on the crystal's structure and ground state.", "In our tests on five chlorides and bromides, the gap in r²SCAN with a U was up to 1.5 eV too narrow.", "r²SCAN+U+rVV10 can choose the wrong magnetic order, or give one to a crystal that really has none."], "caution": "Some of these results are doubtful; see the notes after them.", "structure": {"cell": {"a": 7.543, "c": 17.402}, "sites": [["Cd", "9d", 0.5, 0, 0.5], ["Co", "3b", 0, 0, 0.5], ["Cl", "6c", 0, 0, 0.2496], ["Cl", "18h", 0.1574, 0.8426, 0.5798]], "relaxed_in": "r²SCAN+U+rVV10 (U = 2.3 eV on Co)", "starting_structure": "a calculated one from the Alexandria database"}, "values": {"electron_mass_mₑ": 47, "electron_masses_by_direction_mₑ": {"in the ab plane": 32, "along c": "over 50"}, "electron_density_of_states_mass_mₑ": 13, "effective_density_of_conduction_states_at_300_K_per_cm3": 1.1e+21, "distance_to_the_next_conduction_band_of_its_spin_eV": 0.58, "hole_mass_mₑ": 3.2, "hole_masses_by_direction_mₑ": {"in the ab plane": 3.8, "along c": 2.4}, "hole_density_of_states_mass_mₑ": 4.2, "effective_density_of_valence_states_at_300_K_per_cm3": 2.2e+20, "distance_to_the_next_valence_band_of_its_spin_eV": 0.01}, "ground_state": {"method": "r²SCAN+U+rVV10", "program": "dft", "energy_above_hull_meV_per_atom": 11, "magnetic_order": "antiferromagnetic"}, "notes_on_the_results": {"notes": ["Electrons: 32.4 mₑ in the ab plane and 590 along c, with a harmonic mean of 47.4. Their density-of-states mass, with all bands and valleys, is 12.6 mₑ. At the edge's own wavevector, the next band of its spin lies 0.71 eV higher. Among the states within 0.1 eV of the edge, that vertical distance falls to about 0.58 eV.", "The magnetic cell is twice as large as the crystal's primitive cell. That folds the bands, so the next band can be the same one, brought from another wavevector.", "The remaining notes are on the crystal's structure and ground state.", "The crystal's relaxation began in space group C2/m with 12 atoms in the primitive cell, and ended within 0.03 Å of the higher symmetry of space group R-3m.", "The spins lie 7.3 Å or more apart and hardly couple, so they would be paramagnetic at all but the lowest temperatures."], "on_the_method": {"known_error": "We have no test on magnets or on bands as narrow as its electrons' and holes', whose masses depend strongly on the functional and the U, and whose real carriers often hop as small polarons."}}, "run_times": {"this_property": ["r²SCAN+U+rVV10 single point with band energies, 5 runs (24 atoms, 108 k-points, spin-polarised): from 37 s (bands at 50 k-points) to 4.6 min (bands at 320 k-points) on 16 vCPUs, summing to 16 min.", "BoltzTraP2, band interpolation and Boltzmann transport (24 atoms, 26 bands, 584 irreducible k-points): 9 s on 4 vCPUs (Intel Xeon).", "Together these used 4.4 vCPU-hours."]}}